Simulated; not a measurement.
{"formula": "TlAgMnI4", "space_group": "I-4", "property": "refractive index and optical absorption", "method": {"name": "r²SCAN+U+rVV10 by independent particles, moved to HSE06's gap, without excitons, local fields, phonons or spin–orbit coupling", "program": "dft", "known_error": "We have no test on magnets, and in our tests on 54 other crystals with direct gaps over 1.2 eV, it missed the refractive index measured below the gap by 3% on average."}, "notes": ["In a magnet one shift for all transitions is crude, and those within an ion's own shell, which colour many such crystals, are missing. If p, d or f levels of Tl and I form a band edge, spin–orbit coupling mixes them, which can brighten a weak or forbidden transition, though not one that parity forbids.", "Spin–orbit coupling, which is left out, narrows the band gap by an estimated 0.44 eV, and may move the onsets by as much. A solar cell's efficiency could be far from this one.", "The onsets share the error of HSE06's gap. In our tests on 44 magnetic insulators of 3d metals, HSE06 missed the measured gap, mostly an edge of absorption, by 0.7 eV on average, and was usually too wide.", "The remaining notes are on the crystal's structure and ground state.", "In our tests on five chlorides and bromides, the gap in r²SCAN with a U was up to 1.5 eV too narrow.", "With spin–orbit coupling a gap in r²SCAN+U+rVV10 is usually too narrow, so it needn't be nearer the real one than the gap without.", "r²SCAN+U+rVV10 can choose the wrong magnetic order, or give one to a crystal that really has none."], "caution": "The crystal's structure or ground state is in some doubt; see the notes after the results.", "values": {"refractive_index_at_long_wavelengths": 2.16, "electronic_permittivity": 4.67, "refractive_index_at_589_nm": 2.26, "refractive_index_at_589_nm_by_polarisation": {"across c": 2.32, "along c": 2.16}, "birefringence_at_long_wavelengths": 0.135, "birefringence_at_589_nm": 0.158, "abbe_number": 15, "onset_of_direct_absorption_at_1_per_μm_eV": 3.78, "onset_above_band_gap_eV": 0.21, "onset_of_direct_absorption_at_10_per_μm_eV": 4.06, "direct_absorption_at_589_nm_per_μm": 0, "efficiency_of_an_ideal_solar_cell_0.5_μm_thick_by_direct_absorption_percent": 0.5}, "structure": {"cell": {"a": 7.822, "c": 8.742}, "sites": [["Tl", "2a", 0, 0, 0], ["Ag", "2b", 0, 0, 0.5], ["Mn", "2c", 0, 0.5, 0.25], ["I", "8g", 0.2064, 0.2269, 0.331]], "relaxed_in": "r²SCAN+U+rVV10 (U = 1.7 eV on Mn)", "starting_structure": "a calculated one from the Alexandria database"}, "ground_state": {"method": "r²SCAN+U+rVV10", "program": "dft", "energy_above_hull_meV_per_atom": 73, "magnetic_order": "antiferromagnetic"}, "notes_on_the_results": {"notes": ["Every transition is moved up by 0.62 eV, which makes the least direct gap 3.58 eV, as in HSE06. That is also its band gap.", "The transition across r²SCAN+U+rVV10's least direct gap is weak: its Kane energy 2|p|²/m is 0.20 eV, as a mean over polarisations (0.00 across c and 0.59 along c). The first transition at that point whose mean Kane energy is 1 eV or more lies 0.53 eV higher.", "The polarisations' onsets lie close together: their spread, from where one reaches 1 per μm to where all do, is 0.01 eV.", "Up to 11 eV, the mean ε₂, smoothed by 0.1 eV, has a peak of 7.5 at 4.8 eV.", "The remaining notes are on the crystal's structure and ground state.", "The crystal's relaxation moved far from the starting structure.", "The spins lie 7.0 Å or more apart and hardly couple, so they would be paramagnetic at all but the lowest temperatures."]}, "run_times": {"this_property": ["HSE06 single point with band energies (14 atoms, 3×3×3 k-mesh, bands at 6 k-points, spin-polarised): 72 s on 32 vCPUs (Intel Xeon).", "r²SCAN+U+rVV10 single point with independent-particle optics (14 atoms, 96 k-points, 48-point k-mesh for the optics, 215 bands, k·p interpolation between the k-points, spin-polarised): 61 s on 16 vCPUs (AMD EPYC).", "r²SCAN+U+rVV10 single point with independent-particle optics (14 atoms, 96 k-points, 1 k-point for the optics, 46 empty bands, spin-polarised): 87 s on 16 vCPUs (Intel Xeon).", "Together these used 78 vCPU-minutes."]}}